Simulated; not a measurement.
{"step": "HCN* → CH* + N*", "covered_by": "N*, 14 in the cell, or 12.1 a nm²", "face": "Al₃Sc(111)", "about": "Part of a network of reactions for the thermal atomic layer deposition of Al3Sc on itself. The slab was cut from the crystal at rev-vdW-DF2's lattice (a = 4.094 Å), and is 7.3 Å thick, with its lowest 50% of atoms held and Al and Sc outermost. In rev-vdW-DF2 it had the lowest surface energy of 9 endings of 5 low-index faces that aren't polar, each in its smallest cell, at chemical potentials midway between those of the film's equilibria with its two neighbouring solids. In rev-vdW-DF2's tests of this slab with Cl, CO and an adatom, a finer k-mesh than the energies' moved an energy of adsorption by up to 0.03 eV (2.3%), a wider cell (where the site was the same) by 0.04 eV (2.8%), and more held layers by 0.11 eV (7.6%), where the percentages are of those energies' mean size.", "method": "Plane-wave PAW DFT in our DFT code. rev-vdW-DF2 made the structures and vibrations, from starts that learned potentials proposed, and r²SCAN+rVV10, optB88-vdW and RPBE are single points on those structures. optB88-vdW is close kin to rev-vdW-DF2, so their agreement shows little. RPBE has no dispersion, so it binds large fragments too weakly, to the slab and to each other. A star marks what is adsorbed. Energies are electronic, with no zero-point energy unless they say so. PET-MAD ran with D3 dispersion. The slab is Al48Sc16, with its lowest 32 atoms held, in a cell of 1.16 nm² by 22.5 Å, with a dipole correction. Its k-mesh is 2×2 shifted for structures and 3×3 shifted for energies, which are extrapolated from a Gaussian smearing of 0.2 eV. Each energy had a search for lower electronic states. rev-vdW-DF2's also tested for a magnet, and the other methods have spin only where it found one. In a bond or a structure the slab's atoms are marked (s) and the layer's (l), and z is from the slab's highest atom under the layer alone. Atoms count as bonded within 1.22 times the sum of their covalent radii plus 0.1 Å, and hollows of different stacking aren't told apart. Wavenumbers are with the slab held still, so by the reduced mass the stretch of a bond to one of its atoms is too low, by up to about half where that atom is much the lighter. The layer is held still too, so the stretch of a heavy atom's bond to one of its light atoms can be several times too low. The layer's copies are spectators, and whatever the equation names is added to them. Every structure has that same count, which stay whole on the slab but are arranged anew, and its energy is taken against the layer alone, as its own search arranged it, which needn't be the lowest way. What is added can squeeze the spectators into the rest of a small cell, which can cost more than on a wide face at this coverage. Only a metal atom that is added, bare or in a complex, may bond to spectators, and not if one of its ligands is their like. Any other bond to one counts as another species, and so as another step. Whether such a layer would form, or last at a process's temperature, isn't tested here. Each reactant and product is at its lowest found, in a cell of its own with the whole layer.", "the_layer_alone_in_rev-vdW-DF2": {"copies_by_their_bonds": {"N to 2 Al and 1 Sc": 7, "N to 3 Al and 1 Sc": 4, "N to 3 Al and 2 Sc": 2, "N to 3 Al": 1}, "copies_under_a_slab_atom": 6, "it_rebuilds_the_face": "It moves atoms of the slab by up to about 1.8 Å."}, "search": "The learned potential PET-MAD began 18 scans and 40 guesses with the bonds half made, tried tops in 112 further arrangements of the spectators, and refined the lowest. DFT tried 2 of its lowest paths, and a lower one may exist. Moves between sites, of the spectators too, are taken to be faster than the step.", "known_errors": ["Against 15 barriers of small molecules on Ru, Rh, Ir and NiAl, derived from measurements (three are those of functionals that match molecular beams, one of them RPBE), the mean absolute error was 0.41 eV (46% of the mean size) in rev-vdW-DF2, 0.50 (55%) in r²SCAN+rVV10, 0.35 (39%) in optB88-vdW and 0.16 (18%) in RPBE. On average rev-vdW-DF2 put the 7 from the gas 0.56 eV (77%) too low, the 5 splittings on the surface 0.29 eV (31%) too low and the 3 recombinations 0.28 eV (22%) too high. In rev-vdW-DF2, 29 differences between them of over 0.2 eV (0.87 on average) were 58% off, and 86% had the right sign. So rev-vdW-DF2 missed our pass mark (0.2 eV and 25%, with differences under 50% off and 85% right in sign). RPBE met it. Trends between faces are barely tested. No measured case had a halogen, a precursor or a large ligand, or was on Mo or a silicide.", "That check is of clean faces. Among spectators only two values were checked, water's binding among O on Ru and CO's barrier to burning among O on Rh (with 0.44 of a layer, against the measured 0.5), and the mean absolute error was 0.18 eV (20% of the mean size) in rev-vdW-DF2, 0.33 (37%) in r²SCAN+rVV10, 0.18 (21%) in optB88-vdW and 0.27 (30%) in RPBE. These are too few for a pass.", "A lower arrangement may exist. A fragment that is no step's reactant has seldom had such a start.", "Of 161 random states and tops on covered faces, a search twice as long from another seed found one lower by over 0.1 eV for 29 (18%), by 1.12 eV at most, and only a higher one for 25. It found one for 1 of the 2 that had none.", "In 14 random cases with no spin in the narrower cells, VASP's r²SCAN+rVV10 gave the saddles' heights over their two ends within 0.008 eV of this program's on average (1.0% of their mean size), and 0.04 eV at worst."], "outcome": "The top is a saddle that was converged on DFT's forces, with a negative curvature along its mode. DFT relaxations from its two sides gave the structures before and after it. Those could stop at 0.05 eV/Å, so either may be a shelf and no true minimum.", "top_above_the_reactants_eV": {"covered": {"rev-vdW-DF2": 0.76, "r²SCAN+rVV10": 0.69, "optB88-vdW": 0.67, "RPBE": 0.79, "range": "0.12 eV, 16% of their mean size (0.09 eV without RPBE)"}, "clean": {"rev-vdW-DF2": 0.59, "r²SCAN+rVV10": 0.62, "optB88-vdW": 0.53, "RPBE": 0.72}}, "top_above_the_free_molecule_eV": {"covered": {"rev-vdW-DF2": -2.41, "r²SCAN+rVV10": -2.72, "optB88-vdW": -2.61, "RPBE": -1.75, "range": "0.97 eV, 41% of their mean size (0.31 eV without RPBE)", "signs": "agree"}, "clean": {"rev-vdW-DF2": -1.15, "r²SCAN+rVV10": -1.32, "optB88-vdW": -1.28, "RPBE": -0.18}}, "top_above_the_products_eV": {"covered": {"rev-vdW-DF2": 2.46, "r²SCAN+rVV10": 2.42, "optB88-vdW": 2.52, "RPBE": 2.35, "range": "0.17 eV, 7% of their mean size (0.10 eV without RPBE)"}, "clean": {"rev-vdW-DF2": 1.12, "r²SCAN+rVV10": 1.2, "optB88-vdW": 1.18, "RPBE": 1.19}}, "reaction_energy_eV": {"covered": {"rev-vdW-DF2": -1.69, "r²SCAN+rVV10": -1.73, "optB88-vdW": -1.85, "RPBE": -1.56, "range": "0.29 eV, 17% of their mean size (0.16 eV without RPBE)", "signs": "agree"}, "clean": {"rev-vdW-DF2": -0.53, "r²SCAN+rVV10": -0.58, "optB88-vdW": -0.65, "RPBE": -0.47}}, "rise_of_the_top_from_the_clean_face_eV": {"rev-vdW-DF2": -1.26, "r²SCAN+rVV10": -1.4, "optB88-vdW": -1.33, "RPBE": -1.57, "range": "0.31 eV, 22% of their mean size (0.14 eV without RPBE)", "signs": "agree"}, "rates": {"about": "By transition-state theory, at kT/h over the highest in free energy of the top and the two sides, with no tunnelling, diffusion or count of equivalent paths. Where two fragments meet, a constant is per site, and is to be multiplied by both coverages. The adsorbate's atoms vibrate harmonically on a rigid slab, with imaginary modes and those under 50 cm⁻¹ raised to that, which understates the entropy of what is loosely bound. They leave out the layer's own vibrations and the entropy of its arrangements.", "°C": [200, 300, 400], "forward": {"rev-vdW-DF2_zero_point_change_to_the_top_eV": -0.05, "rev-vdW-DF2_prefactor_over_the_top_at_300_°C_per_s": "1.0e+13", "log10_rate_constant_per_s": {"rev-vdW-DF2": [5.3, 6.7, 7.7], "r²SCAN+rVV10": [6.1, 7.4, 8.3], "optB88-vdW": [6.3, 7.5, 8.4], "RPBE": [5.0, 6.5, 7.5], "range": [1.3, 1.0, 0.9], "range_without_RPBE": [1.0, 0.8, 0.7]}}, "backward": {"rev-vdW-DF2_zero_point_change_to_the_top_eV": -0.04, "rev-vdW-DF2_prefactor_over_the_top_at_300_°C_per_s": "9.9e+12", "log10_rate_constant_per_s": {"rev-vdW-DF2": [-12.9, -8.3, -5.1], "r²SCAN+rVV10": [-12.4, -8.0, -4.8], "optB88-vdW": [-13.5, -8.8, -5.5], "RPBE": [-11.7, -7.3, -4.3], "range": [1.8, 1.5, 1.2], "range_without_RPBE": [1.1, 0.8, 0.7]}}, "from_the_gas": {"about": "Of an ideal gas that is trapped at every collision, and then either leaves or takes this step, on 15 sites a nm². It assumes a free way to where the path begins, which may be a ready hole in the layer, so the real chance may be orders of magnitude lower.", "collisions_per_site_and_s_at_10_Pa": [16000.0, 14000.0, 13000.0], "log10_chance_per_collision_if_the_way_in_is_free": {"rev-vdW-DF2": [0.0, 0.0, 0.0], "r²SCAN+rVV10": [0.0, 0.0, 0.0], "optB88-vdW": [0.0, 0.0, 0.0], "RPBE": [0.0, 0.0, 0.0], "range": [0.0, 0.0, 0.0], "range_without_RPBE": [0.0, 0.0, 0.0]}}}, "in_rev-vdW-DF2": {"apart": {"HCN*": "C to 2 Al and 1 Sc; N to 2 Al and 1 Sc", "CH*": "C to 3 Al and 1 Sc", "N*": "N to 2 Al and 1 Sc"}, "along_the_path": {"before": {"eV_against_the_top_on_the_structures_mesh": -0.67, "parting_C1–N3_Å": 1.55, "bonded": "C to 2 Al and 1 Sc; N to 2 Al and 1 Sc"}, "top": {"eV_against_the_top_on_the_structures_mesh": 0.0, "parting_C1–N3_Å": 2.22, "bonded": "C to 2 Al and 1 Sc; N to 2 Al and 1 Sc"}, "after": {"eV_against_the_top_on_the_structures_mesh": -1.46, "parting_C1–N3_Å": 2.93, "bonded": "C to 3 Al and 1 Sc; N to 3 Al and 1 Sc"}}, "at_the_top": {"bonds_to_the_slab_Å": {"C1–Al(s)": [1.97, 2.12], "C1–Sc(s)": [2.43], "N3–Al(s)": [1.8, 1.83], "N3–Sc(s)": [2.04]}, "own_bonds_Å": {"C1–H2": 1.1}, "bader_charge_e": -3.25, "bader_charges_e": {"C1": -1.38, "H2": 0.04, "N3": -1.9}, "work_function_eV": {"the_layer_alone": 3.77, "with_it": 3.56}, "wavenumbers_cm-1": "341i 276 395 542 622 660 701 822 3041", "to_the_nearest_spectators_Å": ["C1–N(l) 2.93", "C1–N(l) 3.02", "N3–N(l) 3.08"], "structure_Å": "C1 0.00 0.00 -0.32; H2 0.09 0.47 0.66; N3 -2.16 0.48 -0.42; Sc(s) 1.77 0.99 -1.66; Al(s) -1.09 1.11 -1.76; Al(s) 0.30 -1.83 -0.97; Sc(s) -3.63 1.55 0.50; Al(s) -2.58 -1.20 -0.91; N(l) -1.33 -2.00 -2.00; N(l) 1.89 -1.68 -1.98; N(l) -0.86 2.95 -1.71"}}, "doubts": ["The barrier to getting through the layer from the gas has no estimate here, and may be what limits this step."], "notes_on_the_results": {"doubts": ["HCN*, with the layer, moves an atom of the slab by about 2.34 Å, so it doesn't simply lie on the face as that was cut.", "CH*, with the layer, moves an atom of the slab by about 1.66 Å, so it doesn't simply lie on the face as that was cut.", "N*, with the layer, moves an atom of the slab by about 2.29 Å, so it doesn't simply lie on the face as that was cut.", "The top, with the layer, moves an atom of the slab by about 2.33 Å, so it doesn't simply lie on the face as that was cut."]}, "run_times": ["a search for a fragment's layers with the learned potential PET-MAD (84 atoms): 2,096 s on 16 vCPUs (AMD EPYC).", "anneals by molecular dynamics, and relaxations with a learned potential, and not DFT (78 atoms): 78 s on one shared H100.", "relaxations with a learned potential, and not DFT (78 atoms): 1 s on one shared H100.", "rev-vdW-DF2 relaxation of a slab in our DFT code, 5 runs (78 atoms): 48 to 89 s each on 16 vCPUs (AMD EPYC).", "rev-vdW-DF2 single point on a slab in our DFT code, with a search for lower electronic states, 5 runs (78 to 81 atoms): 13 to 299 s each on 16 vCPUs (AMD EPYC, Intel Xeon).", "a search for a fragment's poses with the learned potential PET-MAD (67 atoms): 186 s on 16 vCPUs (Intel Xeon).", "a search for a step's saddles with the learned potential PET-MAD, 2 runs (67 to 81 atoms): 366 to 722 s each on 16 vCPUs (AMD EPYC, Intel Xeon).", "a search for a fragment's poses among spectators with the learned potential PET-MAD (81 atoms): 480 s on 16 vCPUs (AMD EPYC).", "rev-vdW-DF2 search for a saddle and its ends in our DFT code, with the learned potential PET-MAD choosing the steps (81 atoms): 580 s on 16 vCPUs (AMD EPYC).", "r²SCAN+rVV10 single point on a slab in our DFT code, with a search for lower electronic states, 3 runs (78 to 81 atoms): 102 to 132 s each on 16 vCPUs (AMD EPYC, Intel Xeon).", "optB88-vdW single point on a slab in our DFT code, with a search for lower electronic states, 3 runs (78 to 81 atoms): 35 to 67 s each on 16 vCPUs (AMD EPYC, Intel Xeon).", "RPBE single point on a slab in our DFT code, with a search for lower electronic states, 3 runs (78 to 81 atoms): 28 to 76 s each on 16 vCPUs (AMD EPYC, Intel Xeon).", "rev-vdW-DF2 force constants of an adsorbate by finite differences in our DFT code (81 atoms): 352 s on 16 vCPUs (Intel Xeon)."]}